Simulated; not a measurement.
{"formula": "Ba3EuIr2O9", "space_group": "C2/c", "property": "band gap", "method": {"name": "HSE06, without phonons or spin–orbit coupling", "program": "dft", "known_error": "We have no test on trivalent europium, whose empty 4f level may set the gap, and in our tests on three chalcogenides of divalent europium, whose gaps start from 4f levels, HSE06 was 1 to 1.5 eV narrower than the measured gap."}, "notes": ["The least direct gap is taken within one spin.", "HSE06 with spin–orbit coupling isn't set up here for magnets.", "Spin–orbit coupling, which is left out, splits a partly filled f shell, and may change this gap markedly.", "Coordinates of k are in the reciprocal axes of the conventional cell.", "The remaining notes are on the crystal's structure and ground state.", "r²SCAN can make the volume of a compound of divalent Eu 5% too small. It also binds trivalent Eu too weakly, by about 0.6 eV for each Eu atom beyond its usual error, in our test against measurement.", "r²SCAN can choose the wrong magnetic order in a metal."], "caution": "Some of these results are doubtful; see the notes after them.", "values": {"band_gap_eV": 0.3, "gap_type": "indirect", "valence_top_at": "zone-boundary point k = (0.5, 0.5, 0)", "conduction_bottom_at": "Γ", "least_direct_gap_eV": 0.42, "least_direct_gap_at": "Γ", "band_gap_with_spin_orbit_eV": null}, "structure": {"cell": {"a": 5.927, "b": 10.255, "c": 14.679, "beta": 91.03}, "sites": [["Ba", "4e", 0, 0.0012, 0.25], ["Ba", "8f", 0.0029, 0.3337, 0.5945], ["Eu", "4a", 0, 0, 0], ["Ir", "8f", 0.0078, 0.3335, 0.1656], ["O", "4e", 0, 0.4916, 0.25], ["O", "8f", 0.0187, 0.1786, 0.0895], ["O", "8f", 0.2135, 0.4115, 0.417], ["O", "8f", 0.2359, 0.2546, 0.2558], ["O", "8f", 0.2501, 0.0892, 0.9044]], "relaxed_in": "r²SCAN", "starting_structure": "a guess, made by putting other elements into another crystal's structure, and relaxing or resizing it with learned potentials"}, "ground_state": {"method": "r²SCAN", "program": "dft", "energy_above_hull_meV_per_atom": 2, "band_gap_eV": 0.0, "band_gap_with_spin_orbit_eV": 0.0, "magnetic_order": "ferromagnetic"}, "notes_on_the_results": {"notes": ["Both edges belong to the majority spin.", "HSE06 can hold up moments and open a false gap in a compound of a 4d or 5d metal that is really a metal, as many ruthenates and molybdates are.", "The remaining notes are on the crystal's structure and ground state.", "Its Eu has a moment of about 6 μB, which marks it as trivalent, or nearly so. The real trivalent ion has no moment in its ground state, since its orbital moment, which is left out here, cancels its spin. r²SCAN also puts its one empty majority-spin 4f level at or just above the Fermi level, which closes any real gap or makes it far too narrow.", "r²SCAN puts europium's filled 4f states too high, which often closes a gap, and then makes its magnetic order unreliable. In that functional the crystal's electrons nearly fill whole bands, so the real one may well be a semiconductor.", "Spin–orbit coupling takes the ground state's density of states at the Fermi level from 0.26 to 0.38 per eV per atom."]}, "run_times": {"this_property": ["HSE06 single point with band energies, 3 runs (30 atoms, 45 k-points, spin-polarised): from 1.9 min (bands at 5 k-points) to 2.5 min (bands at 12 k-points) on 32 vCPUs (AMD EPYC), summing to 6.4 min.", "PBEsol+U single point, 2 runs (30 atoms, 9 k-points, spin-polarised): 11 to 14 s each on 4 vCPUs (AMD EPYC).", "PBEsol+U search for the lowest filling of the orbitals (30 atoms, 9 k-points, spin-polarised, light settings): 5.2 min on 4 vCPUs (AMD EPYC).", "Together these used 3.8 vCPU-hours."]}}